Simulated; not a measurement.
{"formula": "Rb2(O2)Br", "space_group": "C2/m", "property": "refractive index and optical absorption", "method": {"name": "r²SCAN+rVV10 by independent particles, moved to HSE06's gap, without excitons, local fields, phonons or spin–orbit coupling", "program": "dft", "known_error": "We have no test on magnets, and in our tests on 54 other crystals with direct gaps over 1.2 eV, it missed the refractive index measured below the gap by 3% on average."}, "notes": ["The onsets share the error of HSE06's gap. We have no test on such magnets, and in our tests on 44 magnetic insulators of 3d metals HSE06 missed the measured gap by 0.7 eV on average.", "The remaining notes are on the crystal's structure and ground state.", "Where the moments lie on non-metals, the gap in r²SCAN+rVV10 can be far narrower than a hybrid functional's.", "r²SCAN+rVV10 can choose the wrong magnetic order, or give one to a crystal that really has none."], "caution": "Some of these results are doubtful; see the notes after them.", "values": {"refractive_index_at_long_wavelengths": 1.53, "electronic_permittivity": 2.35, "refractive_index_at_589_nm": 1.55, "refractive_index_at_589_nm_by_polarisation": {"at 36° from c": 1.51, "at 43° from a": 1.53, "along b": 1.6}, "birefringence_at_long_wavelengths": 0.087, "birefringence_at_589_nm": 0.092, "abbe_number": 48, "onset_of_direct_absorption_at_1_per_μm_eV": 4.34, "onset_above_band_gap_eV": 1.58, "onset_of_direct_absorption_at_10_per_μm_eV": 7.42, "direct_absorption_at_589_nm_per_μm": 0, "efficiency_of_an_ideal_solar_cell_0.5_μm_thick_by_direct_absorption_percent": 0.3}, "structure": {"cell": {"a": 7.525, "b": 4.825, "c": 7.742, "beta": 96.84}, "sites": [["Rb", "4i", 0.3213, 0, 0.7251], ["Br", "2a", 0, 0, 0], ["O", "4h", 0, 0.138, 0.5]], "relaxed_in": "r²SCAN+rVV10", "starting_structure": "a calculated one from the Alexandria database"}, "ground_state": {"method": "r²SCAN+rVV10", "program": "dft", "energy_above_hull_meV_per_atom": 25, "magnetic_order": "antiferromagnetic", "kind_of_order_is_decided_in_this_method": false}, "notes_on_the_results": {"notes": ["Every transition is moved up by 1.76 eV, which makes the least direct gap 2.77 eV, as in HSE06. That is also its band gap, to within 0.02 eV.", "The transition across r²SCAN+rVV10's least direct gap is forbidden or nearly so: its Kane energy 2|p|²/m is under 0.01 eV. No transition at that point up to 3.0 eV higher has a mean Kane energy of 1 eV.", "Direct absorption that is under 1 per μm, but can still matter in a thick piece, begins at the least direct gap of 2.77 eV.", "Some polarisation reaches 1 per μm at 4.33 eV, and at 4.88 eV all of them do, a spread of 0.55 eV. The first polarisation lies at 9° from a and the last at 43° from a, 52° apart. In between, the strongest absorption falls back to 0.26 per μm, at 4.44 eV.", "Up to 10 eV, the mean ε₂, smoothed by 0.1 eV, has peaks of 0.18 at 4.9 eV, 3.2 at 7.5 eV and 1.9 at 8.7 eV.", "Sunlight (AM1.5G) offers 3.5 mA/cm² above the band gap of 2.76 eV, of which a film 500 nm thick on a mirror, with no reflection at its front, absorbs 0.1. With only the radiative loss of a perfect absorber with that gap, a film's efficiency would be 0.3%. That is as uncertain as the absorption near the edge.", "The shift exceeds the gap that it corrects, so the strength of the absorption near the edge is uncertain. Where that absorption is strong, the index is uncertain too, even at long wavelengths. In a magnet one shift for all transitions is crude, and those within an ion's own shell, which colour many such crystals, are missing.", "The remaining notes are on the crystal's structure and ground state.", "The magnetic order is undecided, since the lowest states are too close to rank with confidence.", "The gap depends on the order: in r²SCAN+rVV10 and on the same k-points, another state, with a net moment of 1.0 μB per formula unit, has a gap that is 0.21 eV narrower."]}, "run_times": {"this_property": ["HSE06 single point with band energies (10 atoms, 36 k-points, bands at 4 k-points, spin-polarised): 40 s on 16 vCPUs (Intel Xeon).", "r²SCAN+rVV10 single point with independent-particle optics (10 atoms, 144 k-points, 87 bands, k·p interpolation between the k-points, spin-polarised): 45 s on 16 vCPUs (Intel Xeon).", "r²SCAN+rVV10 single point with independent-particle optics (10 atoms, 144 k-points, 1 k-point for the optics, 16 empty bands, spin-polarised): 21 s on 16 vCPUs (Intel Xeon).", "Together these used 28 vCPU-minutes."]}}